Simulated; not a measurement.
{"formula": "Na2Hf2ZrS6", "space_group": "C2/m", "property": "orbital make-up of the electronic states", "method": {"name": "r²SCAN, with Löwdin's projections of the states", "program": "our DFT code", "known_error": "In our tests on 61 crystals, our DFT code and VASP agreed within 0.05 eV on a centre and 1 point on a share nine times in ten, but another choice of orbitals often changes a share by 10 to 60% of itself, and typically moves a centre by 0.1 eV, or by 0.3 for an early metal's d and 0.7 for a metal's p."}, "notes": ["Our DFT code projects the states on free atoms' orbitals, made orthogonal by Löwdin's method, and our own script averages over energy, so counts and shares are approximate.", "A shell's centre is the mean energy of the middle 80% of its filled states, over all its element's atoms, and its marks are the means around their 10% and 90% points. Its count includes its share of the bonds, so a formally empty shell has one too.", "Energies are from the Fermi level, and states are counted down to −17 eV. A shell may have gaps between its marks, so its centre is a mean and needn't be a level. Weight in a distant band can pull a mark far out, and the centre too.", "Densities of states are of both spins, and are converged to about 5%, except beside narrow peaks and in dips. Those at the Fermi level are averaged over about 0.1 eV, so beside a steep edge they take in its tail.", "The rest of the states lies in shells that aren't named, such as most elements' outer s, or in no orbital, as between the atoms. Most metals' empty p shells aren't projected on, so their neighbours' counts and shares take in part of that weight.", "These states are calculated without spin–orbit coupling, which would split Hf 5d."], "values": {"filled_shells": {"Hf 5d": {"electrons_per_atom": 2.8, "centre_eV": null, "lower_mark_eV": null, "upper_mark_eV": -0.6}, "Zr 4d": {"electrons_per_atom": 2.8, "centre_eV": null, "lower_mark_eV": null, "upper_mark_eV": -0.3}, "S 3p": {"electrons_per_atom": 4.7, "centre_eV": -4.44, "lower_mark_eV": -6.0, "upper_mark_eV": -3.0}}, "states_at_the_fermi_level_per_eV_per_atom": 0.34, "mean_states_per_eV_per_atom_in_ranges_from_the_fermi_level": {"−1.5 to 0 eV": 0.12, "−0.3 to 0 eV": 0.31, "0 to 0.3 eV": 0.38, "0 to 1.5 eV": 0.45}, "shares_at_the_fermi_level_percent": {"Hf 5d": 42, "Zr 4d": 33, "S 3p": 17, "the rest": 8}, "states_at_the_fermi_level_per_eV_per_atom_of_its_element": {"Hf 5d": 0.79, "Zr 4d": 1.22, "S 3p": 0.1}}, "structure": {"cell": {"a": 6.288, "b": 10.914, "c": 7.133, "beta": 106.97}, "sites": [["Na", "4g", 0, 0.1655, 0], ["Hf", "4h", 0, 0.3337, 0.5], ["Zr", "2c", 0, 0, 0.5], ["S", "4i", 0.2662, 0, 0.2798], ["S", "8j", 0.2417, 0.1687, 0.7196]], "relaxed_in": "r²SCAN", "starting_structure": "a calculated one from the Alexandria database"}, "ground_state": {"method": "r²SCAN", "program": "our DFT code", "energy_above_hull_meV_per_atom": 8, "magnetic_order": "none"}, "notes_on_the_results": {"notes": ["Part of Hf 5d lies far down, among the s bands, which pull its lower mark down to −12.4 eV, and can pull its centre too, which comes out at −5.02 eV, so neither is given as a value.", "Part of Zr 4d lies far down, among the s bands, which pull its lower mark down to −10.6 eV, and can pull its centre too, which comes out at −4.19 eV, so neither is given as a value.", "Within 1.5 eV of the Fermi level the density of states, per eV and atom and averaged over about 0.1 eV, is highest (0.67) at +0.50 eV. It stays above half of that from −0.03 to +0.68 eV. Unaveraged, it is under 0.002, as in a gap or a very light band, from about −2.13 to −0.78 eV."]}, "run_times": {"this_property": ["Our DFT code, r²SCAN single point with density of states (11 atoms, 245 k-points, 1,690-point k-mesh for the density of states): 69 s on 16 vCPUs (Intel Xeon)."]}}